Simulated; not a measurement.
{"formula": "Li4Co5SnO12", "space_group": "C2/m", "property": "magnetic ground state among collinear orders", "method": {"name": "r²SCAN+U (U = 2.3 eV on Co)", "program": "dft", "known_error": "On oxides and halides with a U in our tests, it told rightly whether a magnet has a net moment or is an antiferromagnet in 158 of 184, missed measured ordered moments by 0.3 μB on average, and gave an order to 10 of 11 that really have none. Its competing phases and elements may have used any of our builds. Put on one zero, their energies agreed within 0.13 meV per atom in nine of ten, but about one magnetic run in fifty ended in another state."}, "notes": ["The moments are spins alone, and a site's is that within a sphere whose radius is about 0.4 of its atom's shortest bond.", "A label such as Co1 counts that element's sites, in the structure's order.", "The values with spin–orbit coupling rest on a further run, with no atom moved and the spins started along c. All the others leave it out.", "In our tests on oxides, the gap in r²SCAN with a U missed measured ones by 0.5 eV on average, and was about as often too wide as too narrow.", "The nearest spins form triangles, whose three spins can't all be opposed. So a non-collinear order, which this search leaves out, may be lower."], "caution": "Some of these results are doubtful; see the notes after them.", "values": {"magnetic_order": "antiferromagnetic", "kind_of_order_is_decided_in_this_method": true, "net_moment_μB_per_formula_unit": 0.0, "site_moments_μB": {"Co1": [1.08, -1.08], "O4": [0.03, -0.03]}, "with_spin_orbit": {"sizes_of_spin_moments_μB": {"Co": {"from": 0.0, "to": 1.07}}}, "without_it_on_the_same_k_points": {"sizes_of_spin_moments_μB": {"Co": {"from": 0.0, "to": 1.08}}}, "list_of_orders": [{"order": "the ground state's order (spins opposed in 2/3 of the Co1–Co1 pairs at 4.94 Å and all at 9.79 Å)", "energy_meV_per_magnetic_atom": -8.6}, {"order": "spins opposed in 2/3 of the Co1–Co1 pairs at 4.94 Å and none at 9.79 Å", "energy_meV_per_magnetic_atom": -8.6}, {"order": "parallel spins", "energy_meV_per_magnetic_atom": 0}, {"order": "spins opposed in none of the Co1–Co1 pairs at 4.94 Å and all at 9.79 Å", "energy_meV_per_magnetic_atom": 0.0}]}, "structure": {"cell": {"a": 4.94, "b": 8.56, "c": 9.795, "beta": 99.63}, "sites": [["Li", "8j", 0.0855, 0.1665, 0.7569], ["Co", "2a", 0, 0, 0], ["Co", "4g", 0, 0.3343, 0], ["Co", "4h", 0, 0.1667, 0.5], ["Sn", "2d", 0, 0.5, 0.5], ["O", "4i", 0.108, 0, 0.3905], ["O", "4i", 0.289, 0, 0.8986], ["O", "8j", 0.1414, 0.3221, 0.3902], ["O", "8j", 0.1945, 0.1679, 0.1007]], "relaxed_in": "r²SCAN+U (U = 2.3 eV on Co)", "starting_structure": "a calculated one from the Materials Project"}, "ground_state": {"method": "r²SCAN+U", "program": "dft", "energy_above_hull_meV_per_atom": 59}, "notes_on_the_results": {"notes": ["By their coarse meshes of k-points, the list's energies can be several meV off.", "Spins are opposed in 2/3 of the Co1–Co1 pairs at 4.94 Å.", "This is the lowest state found from 13 collinear starts. The list's distances and energies, per magnetic atom, are from rougher runs with fewer k-points, on the structure relaxed from parallel spins. With the two compared states relaxed and with the full k-points, this state lies 9.0 meV per magnetic atom below parallel spins. The list leaves out the state without moments, which lies at +428. The atoms that count as magnetic here are 1/5 of the Co.", "The electrons with a U may settle in several states, and this is the lowest that a search found in this cell. A run that starts from free atoms' orbitals, with high parallel spins, ends instead in a metal with moments of 3.0 μB. That lies 222 meV per atom above the lowest state that a search of the orbitals finds, with both on a starting guess that a learned potential had relaxed and DFT hadn't."]}}